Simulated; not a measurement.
{"formula": "ScIn(BO3)2", "space_group": "R-3", "property": "point defect", "of": {"defect": "Sc vacancy"}, "method": {"name": "DD-RSH-CAM supercell at one k-point, with the atoms held where r²SCAN left them after a search in PBEsol, and corrected for its size", "program": "VASP 6.6.1, with our DFT code for the band gap and the permittivities, and pydefect 0.10.1 for the correction"}, "notes": ["Charges from +3 to −3 were calculated, in a supercell of 80 atoms whose images lie 9.6 Å apart. There, at one mean-value k-point, away from Γ, VASP relaxed 40 defect structures with PBEsol, and then, with r²SCAN, the best at each charge that the defect held. A relaxation stops, often at its first step in the second functional, once it is predicted to gain under 4 meV more in the first or 8 meV in the second, and that gain is counted. One that runs out of steps may have up to 50 meV left. The size correction (after Kumagai and Oba) uses a static permittivity of 10.4 to 10.9 by axis.", "Only the nearest neighbours are listed, so longer bonds may be left out.", "In our tests on nine oxides of Zn, Cd or main-group metals, DD-RSH-CAM's gap was always wider than the measured one, by 0.7 eV on average. So this gap may be too wide, and levels may lie nearer one edge or both than is given.", "The remaining notes are on the crystal's structure and ground state.", "The gap in r²SCAN is typically 20 to 30% too narrow, by our tests."], "caution": "Some of these results are doubtful; see the notes after them.", "values": {"host_band_gap_eV": 7.65, "stable_charges": null, "transition_levels": [{"charges": "+3/+1", "above_valence_band_eV": null, "below_conduction_band_eV": null}, {"charges": "+1/-2", "above_valence_band_eV": null, "below_conduction_band_eV": null}, {"charges": "-2/-3", "above_valence_band_eV": 3.45, "below_conduction_band_eV": 4.2}]}, "structure": {"cell": {"a": 4.804, "c": 15.387}, "sites": [["Sc", "3a", 0, 0, 0], ["In", "3b", 0, 0, 0.5], ["B", "6c", 0, 0, 0.2503], ["O", "18f", 0.0084, 0.2907, 0.7493]], "relaxed_in": "r²SCAN", "starting_structure": "a calculated one, made by putting other elements into a structure from the Materials Project or the Crystallography Open Database and relaxing it with the learned potential PET-OMat"}, "ground_state": {"method": "r²SCAN", "program": "our DFT code", "energy_above_hull_meV_per_atom": 0, "magnetic_order": "none"}, "notes_on_the_results": {"notes": ["VASP then ran DD-RSH-CAM on five of the defect's structures and on the perfect cell, with the atoms held. Those are the states that were stable in r²SCAN or might become so, and the hybrid hasn't tested any other charge. The valence-band top is the perfect cell's highest level, moved by r²SCAN's step from its k-point to the true top, and the gap of 7.6 eV is DD-RSH-CAM's by our DFT code. DD-RSH-CAM's share of exact exchange falls from 100% at short range to 28% at long range, which is the inverse of the crystal's electronic permittivity, and is half way between at 0.3 Å.", "As the Fermi level rises through the gap, the defect's charge seems to go from +3 to +1, then −2, then −3. (+3/+1) isn't settled: at a charge of +2, its electron might trap itself in so polar a crystal, and no distortion that would trap it was calculated. Whatever that state's energy, the charges +3 and +1 cross 0.32 eV above the valence-band top and 7.32 eV below the conduction-band bottom. The charge of +1 may not be stable at all, since the state at a charge of +2 may lie lower. (+1/−2) isn't settled: at a charge of 0, a further hole may well be held like the one before it, but this method can't show by how much. The charge of +1 may not be stable at all, since the state at a charge of −1 may lie lower. (−2/−3) lies 3.45 eV above the valence-band top and 4.20 eV below the conduction-band bottom.", "Counting from the valence-band top, the study from r²SCAN's energies, in HSE06's gap of 6.0 eV, has (+3/+1) unsettled at 0.36 eV; (+1/−2) unsettled at 1.13 eV; (−2/−3) at 2.69 eV. That puts (−2/−3) 3.28 eV below HSE06's conduction-band bottom. That study's energy at a charge of −2 isn't plain r²SCAN's, whose self-interaction tends to spread a carrier. The trapped hole's energy is taken from its orbital, as calculated in the same structure without that carrier. Not all of that study's levels are settled.", "At a charge of −3, its 6 nearest O (at first 2.12 Å away) move about 0.15 Å outwards. At a charge of −2, with one unpaired electron and 78% of the atoms' spin on one O, its 6 nearest O (at first 2.12 Å away) move about 0.15 Å outwards. At a charge of +1, one O atom nearby moves 1.9 Å, into the empty site, and then has 2 O at 1.47 Å. At a charge of +3, one O atom nearby moves 2.4 Å, into the empty site, and then has 1 O at 1.20 Å.", "At a charge of +3, DD-RSH-CAM leaves a force of 4.1 eV/Å, net of any in the perfect cell, on an atom, so that state might gain up to some tenths of an eV by relaxing. With self-interaction taken out, the study in r²SCAN traps a hole 2.69 eV from the valence-band top, at a charge of −2. Methods can differ by half an eV or more on such a carrier, even on one structure.", "At a charge of +3 and −1 at least one starting structure didn't settle, or rearranged the whole cell, and is left out. At a charge of −1 or above, the vacancy's holes can bond the anions around it in many ways. So further starting structures brought those anions together, or moved one towards the empty site. The most promising new structures, if any, were also relaxed in r²SCAN, and count where it finds them clearly lower. A still lower one isn't ruled out.", "These further numbers aren't settled. By DD-RSH-CAM's own states, at +3, +1, −2 and −3, (+1/−2) lies 2.47 eV above the valence-band top.", "The study in r²SCAN has these doubts, which the hybrid hasn't tested. With the Fermi level at the conduction-band bottom, In on Sc's site and a distant vacancy of In together cost 1.6 eV less, so there this vacancy may turn into such a pair."], "on_the_method": {"known_error": "This sort of defect wasn't checked systematically, but donors' levels deeper than 0.1 eV were 0.4 eV from measured ones on average, and anion vacancies' 0.2 eV."}}, "run_times": {"this_property": ["Our DFT code, r²SCAN DFPT permittivity and Born charges with their ground state (10 atoms, 100 k-points, further k-points of its own for the field's response): 7 s on 16 vCPUs (AMD EPYC).", "Our DFT code, RPA@r²SCAN dielectric matrix at one q-point with its ground state (10 atoms, 4 k-points, 920 empty bands, 150 eV screening cutoff): 7 s on 16 vCPUs (Intel Xeon).", "Our DFT code, DD-RSH-CAM single point (10 atoms, 4×4×4 k-mesh): 10 s on 16 vCPUs (AMD EPYC).", "Our DFT code, DD-RSH-CAM's screened stand-in single point with band energies (10 atoms, 4×4×4 k-mesh, bands at 1 k-point): 25 s on 16 vCPUs (Intel Xeon).", "Our DFT code, r²SCAN single point (10 atoms, 100 k-points): 7 s on 4 vCPUs (Intel Xeon Platinum 8488C).", "Our DFT code, HSE06 single point with band energies (10 atoms, 4×4×4 k-mesh, bands at 1 k-point): 16 s on 16 vCPUs (AMD EPYC).", "Our DFT code, r²SCAN single point with band energies (10 atoms, 196 k-points, bands at 4 k-points): 6 s on 4 vCPUs (Intel Xeon).", "Our DFT code, r²SCAN DFPT Γ-point phonons, permittivity and Born charges with their ground state (10 atoms, 100 k-points, further k-points of its own for the field's response): 15 s on 16 vCPUs (AMD EPYC).", "pydefect, finite-size charge corrections, 54 runs: 1 to 4 s each on 4 vCPUs, summing to 1.9 min.", "Its runs, timed or not, include those on the perfect crystal, and the semilocal search for the defect's structures."]}}